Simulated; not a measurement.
{"formula": "TlPbI2Cl", "space_group": "Cmcm", "property": "refractive index and optical absorption", "method": {"name": "r²SCAN+rVV10 by independent particles, moved to HSE06's gap, without excitons, local fields, phonons or spin–orbit coupling", "program": "dft", "known_error": "In our tests on 54 crystals with direct gaps over 1.2 eV, it missed the refractive index measured below the gap by 3% on average, while Abbe numbers were about a quarter too high, and absorption near the edge was often only half the measured."}, "notes": ["If p, d or f levels of Tl, Pb and I form a band edge, spin–orbit coupling mixes them, which can shrink the spread between polarisations.", "The onsets share the error of HSE06's gap. In our tests on 56 compounds of Tl, Pb or Bi, HSE06 without spin–orbit coupling missed the measured gap by 0.5 eV on average, and was usually too wide.", "If this is a halide perovskite, its gap with the coupling is far too narrow: in our tests by 0.5 eV with germanium, and in static cubic cells by 1.1 to 2.1 with tin and 1.5 with lead.", "Coordinates of k are in the reciprocal axes of the conventional cell.", "The remaining notes are on the crystal's structure and ground state.", "Without spin–orbit coupling, the gap in r²SCAN+rVV10 of a halide of Tl or Pb is typically about 10% too narrow.", "With spin–orbit coupling a gap in r²SCAN+rVV10 is usually too narrow, so it needn't be nearer the real one than the gap without."], "caution": "Some of these results are doubtful; see the notes after them.", "structure": {"cell": {"a": 4.591, "b": 14.949, "c": 10.789}, "sites": [["Tl", "4c", 0, 0.2779, 0.25], ["Pb", "4a", 0, 0, 0], ["I", "8f", 0, 0.3561, 0.5609], ["Cl", "4c", 0, 0.9268, 0.25]], "relaxed_in": "r²SCAN+rVV10", "starting_structure": "a calculated one from the Alexandria database"}, "values": {"refractive_index_at_long_wavelengths": 2.38, "electronic_permittivity": 5.67, "refractive_index_at_589_nm": 2.55, "refractive_index_at_589_nm_by_polarisation": {"along a": 2.66, "along b": 2.59, "along c": 2.4}, "birefringence_at_long_wavelengths": 0.188, "birefringence_at_589_nm": 0.258, "abbe_number": 10, "onset_of_direct_absorption_at_1_per_μm_eV": 3.27, "onset_above_band_gap_eV": 0.16, "onset_of_direct_absorption_at_10_per_μm_eV": 3.72, "direct_absorption_at_589_nm_per_μm": 0, "efficiency_of_an_ideal_solar_cell_0.5_μm_thick_by_direct_absorption_percent": 2.3}, "ground_state": {"method": "r²SCAN+rVV10", "program": "dft", "energy_above_hull_meV_per_atom": 16, "magnetic_order": "none"}, "notes_on_the_results": {"notes": ["Every transition is moved up by 0.39 eV, which makes the least direct gap 3.21 eV, as in HSE06. The band gap in HSE06 is 3.11 eV, and without phonons nothing is absorbed between the two.", "The transition across r²SCAN+rVV10's least direct gap, at the zone-boundary point k = (0, 1, 0), is allowed: its Kane energy 2|p|²/m is 1.70 eV, as a mean over polarisations (0.00 along a, 5.1 along b and 0.00 along c).", "Some polarisation reaches 1 per μm at 3.21 eV, and at 3.49 eV all of them do, a spread of 0.28 eV. By axis, it is first reached at 3.49 eV along a, 3.21 eV along b and 3.38 eV along c.", "Up to 10 eV, the mean ε₂, smoothed by 0.1 eV, has a peak of 12 at 4.4 eV.", "Sunlight (AM1.5G) offers 1.3 mA/cm² above the band gap of 3.11 eV, of which a film 500 nm thick on a mirror, with no reflection at its front, absorbs 0.9 by direct transitions. With only the radiative loss of a perfect absorber with that gap, a film's efficiency would be 2.3%.", "Spin–orbit coupling, which is left out, narrows the least direct gap by 0.96 eV, and may move the onsets by as much. The Abbe number would be lower, with the edge so near to blue light. A solar cell's efficiency could be far from this one."]}, "run_times": {"this_property": ["HSE06 single point with band energies (10 atoms, 45 k-points, bands at 8 k-points): 36 s on 16 vCPUs (Intel Xeon).", "r²SCAN+rVV10 single point with independent-particle optics (10 atoms, 48 k-points, 131 bands, k·p interpolation between the k-points): 1.9 min on 4 vCPUs (Intel Xeon).", "r²SCAN+rVV10 single point with independent-particle optics (10 atoms, 48 k-points, 1 k-point for the optics, 26 empty bands): 52 s on 4 vCPUs (Intel Xeon).", "Together these used 21 vCPU-minutes."]}}